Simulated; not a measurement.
{"step": "iPr-amd* + CH3CH2OH* → HiPr-amd* + CH3CH2O*", "abbreviations": {"HiPr-amd": "N,N'-diisopropylacetamidine, C8H18N2", "iPr-amd": "N,N'-diisopropylacetamidinate, C8H17N2"}, "face": "Co(0001)", "about": "Part of a network of reactions for the thermal atomic layer deposition of Co on itself. The slab was cut from the crystal at rev-vdW-DF2's lattice (a = 2.478, c = 4.003 Å), and is 6.0 Å thick, with its lowest 50% of atoms held. It's a magnet in rev-vdW-DF2, with up to 1.7 μB on an atom, and the learned potentials that proposed its structures take no spin. In rev-vdW-DF2's tests of this slab with Cl, CO and an adatom, a finer k-mesh than the energies' moved an energy of adsorption by up to 0.02 eV (1.2%), a wider cell (where the site was the same) by 0.01 eV (0.7%), and more held layers by 0.02 eV (0.9%), where the percentages are of those energies' mean size. r²SCAN+rVV10 makes the clean slab a stronger magnet than rev-vdW-DF2 does (1.80 μB an atom against 1.67), and can stand apart on it: counted from CH₄ and H₂, it puts a C atom 0.67 eV higher, against at most 0.13 on the pure metals without spin.", "method": "Plane-wave PAW DFT in our DFT code. rev-vdW-DF2 made the structures and vibrations, from starts that learned potentials proposed, and r²SCAN+rVV10, optB88-vdW and RPBE are single points on those structures. optB88-vdW is close kin to rev-vdW-DF2, so their agreement shows little, and RPBE has no dispersion, so it binds large fragments too weakly. A star marks what is adsorbed. Each fragment is alone in its cell on a clean face, where a film that grows is crowded and rough. Energies are electronic, with no zero-point energy unless they say so. The slab is Co100, with its lowest 50 atoms held, in a cell of 1.33 nm² by 25 Å, with a dipole correction. Its k-mesh is 2×2 shifted for structures and 2×2 shifted for energies, which are extrapolated from a Gaussian smearing of 0.2 eV. Each energy had a search for lower electronic states. rev-vdW-DF2's also tested for a magnet, and the other methods have spin only where it found one. Wavenumbers are with the slab held still, so by the reduced mass the stretch of a bond to one of its atoms is too low, by up to about half where that atom is much the lighter. Reactants and products are each at their lowest found, and apart, from runs that aren't among those timed here. Atoms count as bonded within 1.22 times the sum of their covalent radii plus 0.1 Å, and hollows of different stacking aren't told apart.", "search": "The learned potential PET-MAD began 18 scans and 40 guesses with the bonds half made, and refined the lowest, which it also tried at 24 other places. Another learned potential climbed from 32 copies of the lowest tops. DFT tried 4 of the lowest paths, and a lower one may exist. Moves between sites and conformers are taken to be faster than the step. One calculator jumped between all these structures, which is the likely cause of any warning on its trajectory's energy.", "known_errors": ["Against 15 barriers of small molecules on Ru, Rh, Ir and NiAl, derived from measurements (three are those of functionals that match molecular beams, one of them RPBE), the mean absolute error was 0.41 eV (46% of the mean size) in rev-vdW-DF2, 0.50 (55%) in r²SCAN+rVV10, 0.35 (39%) in optB88-vdW and 0.16 (18%) in RPBE. On average rev-vdW-DF2 put the 7 from the gas 0.56 eV (77%) too low, the 5 splittings on the surface 0.29 eV (31%) too low and the 3 recombinations 0.28 eV (22%) too high. In rev-vdW-DF2, 29 differences between them of over 0.2 eV (0.87 on average) were 58% off, and 86% had the right sign. So rev-vdW-DF2 missed our pass mark (0.2 eV and 25%, with differences under 50% off and 85% right in sign). RPBE met it. Trends between faces are barely tested. No measured case had a halogen, a precursor or a large ligand, or was on Mo or a silicide.", "A random 162 steps were searched again on PET-MAD alone, about three times as hard and from another seed. In rev-vdW-DF2 its top was over 0.1 eV lower (about 14% of a typical barrier) in 24, and that much higher in 11. Only 10 of the lower ones were converged saddles that lead to the products, and those were at most 0.5 eV lower.", "As a test of the program alone, VASP made r²SCAN+rVV10 single points on the same structures for 1099 steps of smaller fragments without spin. Its barriers differed from our DFT code's by a mean 0.004 eV (0.6% of their mean size), and by at most 0.03."], "outcome": "The top is a saddle that was converged on DFT's forces, with a negative curvature along its mode. DFT relaxations from its two sides gave the structures before and after it. Those could stop at 0.05 eV/Å, so either may be a shelf and no true minimum.", "top_above_the_reactants_eV": {"rev-vdW-DF2": 0.19, "r²SCAN+rVV10": 0.22, "optB88-vdW": 0.16, "RPBE": 0.47, "range": "0.31 eV, 119% of their mean size (0.06 eV without RPBE)"}, "reaction_energy_eV": {"rev-vdW-DF2": -0.48, "r²SCAN+rVV10": -0.43, "optB88-vdW": -0.45, "RPBE": -0.01, "range": "0.47 eV, 137% of their mean size (0.05 eV without RPBE)", "signs": "too near zero to tell"}, "rates": {"about": "By transition-state theory, at kT/h over the highest in free energy of the top and the two sides, with no tunnelling, diffusion or count of equivalent paths. Where two fragments meet, a constant is per site, and is to be multiplied by both coverages. The adsorbate's atoms vibrate harmonically on a rigid slab, with imaginary modes and those under 50 cm⁻¹ raised to that, which understates the entropy of what is loosely bound.", "°C": [200, 300, 400], "forward": {"rev-vdW-DF2_zero_point_change_to_the_top_eV": -0.09, "rev-vdW-DF2_prefactor_over_the_top_at_300_°C_per_s": "3.0e+11", "log10_rate_constant_per_s": {"rev-vdW-DF2": [10.4, 10.6, 10.7], "r²SCAN+rVV10": [10.1, 10.3, 10.5], "optB88-vdW": [10.8, 10.9, 10.9], "RPBE": [7.4, 8.1, 8.6], "range": [3.4, 2.8, 2.3], "range_without_RPBE": [0.7, 0.6, 0.4]}}, "backward": {"rev-vdW-DF2_zero_point_change_to_the_top_eV": -0.11, "rev-vdW-DF2_prefactor_over_the_top_at_300_°C_per_s": "1.5e+13", "log10_rate_constant_per_s": {"rev-vdW-DF2": [7.1, 8.2, 9.0], "r²SCAN+rVV10": [7.4, 8.5, 9.2], "optB88-vdW": [7.8, 8.8, 9.5], "RPBE": [9.2, 9.9, 10.4], "range": [2.1, 1.7, 1.4], "range_without_RPBE": [0.7, 0.6, 0.5]}}}, "in_rev-vdW-DF2": {"apart": {"iPr-amd*": "N to 2 Co; H to 1 Co; N to 1 Co", "CH3CH2OH*": "O to 1 Co", "CH3CH2O*": "O to 3 Co", "HiPr-amd*": "C to 1 Co; N to 2 Co; N to 1 Co"}, "along_the_path": {"before": {"eV_against_the_top_on_the_structures_mesh": -0.08, "parting_O35–H36_Å": 0.99, "forming_N6–H36_Å": 1.93, "bonded": "N to 1 Co (×2); O to 1 Co"}, "top": {"eV_against_the_top_on_the_structures_mesh": 0.0, "parting_O35–H36_Å": 1.17, "forming_N6–H36_Å": 1.33, "bonded": "N to 1 Co (×2); O to 2 Co"}, "after": {"eV_against_the_top_on_the_structures_mesh": -0.12, "parting_O35–H36_Å": 1.59, "forming_N6–H36_Å": 1.07, "bonded": "N to 1 Co (×2); O to 2 Co"}}, "at_the_top": {"bonds_to_the_slab_Å": {"N6–Co(s)": [2.12], "N17–Co(s)": [2.01], "O35–Co(s)": [2.1, 2.13]}, "own_bonds_Å": {"C1–C5": 1.51, "C5–N6": 1.39, "N6–C7": 1.5, "C7–C9": 1.53, "C7–C13": 1.53, "C5–N17": 1.32, "N17–C18": 1.49, "C18–C20": 1.53, "C18–C24": 1.53, "C28–C32": 1.51, "C32–O35": 1.45, "N6–H36": 1.33, "O35–H36": 1.17}, "bader_charge_e": -0.57, "bader_charges_e": {"C1": 0.02, "C5": 0.96, "N6": -1.09, "C7": 0.29, "C9": 0.02, "C13": 0.01, "N17": -1.11, "C18": 0.32, "C20": 0.02, "C24": 0.01, "C28": 0.02, "C32": 0.45, "O35": -1.1}, "work_function_eV": {"clean": 5.22, "with_it": 3.69}, "d_band_centre_of_the_bonded_atoms_when_clean_eV": -1.39, "moment_of_the_cell_μB": {"clean": 165.6, "with_it": 165.17}, "largest_move_of_a_slab_atom_Å": 0.15, "wavenumbers_cm-1": "692i 50 59 68 76 83 103 112 119 137 149 157 168 176 191 197 219 233 237 252 266 279 298 309 331 371 389 408 424 438 472 543 568 618 699 761 773 781 853 863 888 895 911 931 934 983 1000 1004 1010 1076 1102 1109 1114 1114 1121 1148 1162 1235 1253 1258 1281 1289 1317 1333 1341 1347 1355 1356 1360 1367 1370 1414 1415 1420 1424 1427 1429 1435 1439 1442 1446 1452 1455 1464 1468 1539 2680 2699 2851 2928 2930 2932 2934 2939 2948 2974 2991 2992 2997 3001 3003 3007 3009 3012 3017 3022 3059 3094", "structure_Å": "C1 0.00 0.00 4.33; H2 -0.02 0.98 4.81; H3 1.00 -0.44 4.51; H4 -0.74 -0.64 4.83; C5 -0.28 0.11 2.85; N6 -1.04 -0.86 2.23; C7 -1.23 -2.21 2.85; H8 -1.50 -2.84 1.97; C9 -2.44 -2.33 3.78; H10 -2.55 -3.38 4.09; H11 -3.36 -2.05 3.25; H12 -2.36 -1.72 4.70; C13 0.04 -2.87 3.41; H14 0.91 -2.63 2.78; H15 -0.09 -3.96 3.38; H16 0.26 -2.59 4.45; N17 0.14 1.14 2.14; C18 0.83 2.30 2.77; H19 1.15 2.91 1.89; C20 -0.10 3.25 3.53; H21 -0.48 2.84 4.48; H22 -0.97 3.51 2.90; H23 0.44 4.18 3.76; C24 2.15 1.99 3.49; H25 2.77 2.90 3.49; H26 2.02 1.66 4.53; H27 2.71 1.21 2.93; C28 -3.52 1.85 3.60; H29 -4.24 2.21 4.35; H30 -2.61 1.52 4.12; H31 -3.26 2.69 2.93; C32 -4.13 0.72 2.80; H33 -5.06 1.06 2.30; H34 -4.41 -0.14 3.44; O35 -3.23 0.24 1.77; H36 -2.24 -0.28 2.11; Co(s) -1.14 -0.93 0.11; Co(s) 0.02 1.26 0.14; Co(s) -3.75 -0.88 0.07; Co(s) -2.53 1.29 0.06"}}, "notes": ["Whatever has over nine atoms other than H is in a wider cell than the rest. Each energy is taken against its own cell's clean slab."], "run_times": ["a search for a fragment's poses with the learned potential PET-MAD (127 atoms): 1,775 s on 16 vCPUs (Intel Xeon).", "a search for a step's saddles with the learned potential PET-MAD (136 atoms): 2,030 s on 16 vCPUs (Intel Xeon).", "rev-vdW-DF2 search for a saddle and its ends in our DFT code, with the learned potential PET-MAD choosing the steps, 2 runs (136 atoms): 3,951 to 4,096 s each on 16 vCPUs (AMD EPYC, Intel Xeon).", "rev-vdW-DF2 relaxation of a slab in our DFT code (100 atoms): 225 s on 16 vCPUs (AMD EPYC).", "rev-vdW-DF2 single point on a slab in our DFT code, with a search for lower electronic states, 3 runs (100 to 136 atoms): 449 to 685 s each on 16 vCPUs (AMD EPYC, Intel Xeon).", "r²SCAN+rVV10 single point on a slab in our DFT code, with a search for lower electronic states, 2 runs (100 to 136 atoms): 836 to 853 s each on 16 vCPUs (AMD EPYC, Intel Xeon).", "optB88-vdW single point on a slab in our DFT code, with a search for lower electronic states, 2 runs (100 to 136 atoms): 289 to 541 s each on 16 vCPUs (AMD EPYC).", "RPBE single point on a slab in our DFT code, with a search for lower electronic states, 2 runs (100 to 136 atoms): 297 to 878 s each on 16 vCPUs (AMD EPYC, Intel Xeon).", "searches for saddles and their ends with a learned potential, and not DFT (136 atoms): 29 s on one shared H100.", "rev-vdW-DF2 force constants of an adsorbate by finite differences in our DFT code, 6 runs (136 atoms): 2,523 to 8,266 s each on 16 vCPUs (AMD EPYC, Intel Xeon)."]}